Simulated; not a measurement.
{"formula": "Ca4PdIn3", "space_group": "P4/mmm", "property": "relaxed structure and formation energy", "method": {"name": "r²SCAN", "program": "dft", "known_error": "On alloys and other crystals with few anions or none in our tests, it missed measured formation enthalpies by 0.05 eV per atom and volumes by 1.5% on average. Its competing phases and elements may have used any of our builds. Put on one zero, their energies agreed within 0.13 meV per atom in nine of ten, but about one magnetic run in fifty ended in another state."}, "notes": ["A learned potential took the relaxation's first steps, and DFT finished it. No distortion of lower symmetry was looked for, except any that an order of spins or orbitals brings, so the crystal may be unstable against one.", "The hull is built from a list of measured and predicted phases of these elements, in the same method. Most of those were relaxed by a learned potential and then loosely by DFT, which in a few left the potential's cell as it was.", "In our tests the cohesive energies of 22 transition metals missed by 0.4 eV per atom on average, and a compound carries its elements' errors in proportion.", "The states at the Fermi level are averaged over about 0.1 eV.", "A label such as Ca1 counts that element's sites, in the structure's order.", "The formation energy is relative to fcc Ca, fcc Pd (ferromagnetic in r²SCAN, unlike the real metal; the moments lower that metal by about 10 meV per Pd atom) and tetragonal In.", "Our list of phases has no other structure of this formula, so none was compared."], "values": {"formation_energy_eV_per_atom": -0.579, "energy_above_hull_meV_per_atom": 46, "cohesive_energy_eV_per_atom": 3.03, "band_gap_eV": 0.0, "states_at_fermi_level_per_eV_per_atom": 0.49, "unenhanced_sommerfeld_coefficient_mJ_per_K2_per_mol_of_atoms": 1.16, "density_g_per_cm3": 4.8, "volume_Å3_per_atom": 26.45, "magnetic_order": "none", "dimensions_of_bonding": 3, "is_polar": false, "nearest_neighbours_Å": {"Ca–Pd": 3.09, "Ca–In": 3.3}, "neighbours": {"Ca1": "4 Pd at 3.09 Å, 4 In at 3.32 Å and 5 Ca (1 at 3.38 and 4 at 3.66 Å)", "Ca2": "8 In (4 at 3.30 and 4 at 3.32 Å) and 4 Ca at 3.66 Å", "Pd": "8 Ca at 3.09 Å [cube]", "In1": "8 Ca at 3.30 Å and 4 In at 3.66 Å", "In2": "8 Ca at 3.32 Å and 4 In at 3.66 Å"}, "shortest_distances_of_other_pairs_Å": {"Pd–Pd": 3.66, "Pd–In": 3.77}, "lowest_mixture_of_other_formulas": [{"formula": "CaIn", "space_group": "I4/mmm", "share_of_atoms": 0.625, "formation_energy_eV_per_atom": -0.586, "structure_is_from": "the Materials Project"}, {"formula": "Ca2Pd2In", "space_group": "C2/c", "share_of_atoms": 0.208, "formation_energy_eV_per_atom": -0.768, "structure_is_from": "the Materials Project"}, {"formula": "Ca5Pd2In", "space_group": "I4/mcm", "share_of_atoms": 0.167, "formation_energy_eV_per_atom": -0.594, "structure_is_from": "Alexandria"}], "energy_above_that_mixture_meV_per_atom": 46}, "structure": {"cell": {"a": 3.662, "c": 15.78}, "sites": [["Ca", "2g", 0, 0, 0.1071], ["Ca", "2g", 0, 0, 0.37], ["Pd", "1c", 0.5, 0.5, 0], ["In", "1d", 0.5, 0.5, 0.5], ["In", "2h", 0.5, 0.5, 0.2388]], "relaxed_in": "r²SCAN", "before_relaxation": {"source": "a calculated one from the Alexandria database", "space_group": "P4/mmm", "cell": {"a": 3.782, "c": 15.039}, "sites": [["Ca", "2g", 0, 0, 0.1093], ["Ca", "2g", 0, 0, 0.3697], ["Pd", "1c", 0.5, 0.5, 0], ["In", "1d", 0.5, 0.5, 0.5], ["In", "2h", 0.5, 0.5, 0.2385]]}}, "notes_on_the_results": {"notes": ["No moments survive from a start with parallel spins."]}, "run_times": {"relaxation_and_ground_state": ["The learned potential PET-MAD, first guess at the structure, which DFT may not use (8 atoms): 12 s on 4 vCPUs (Intel Xeon).", "r²SCAN single point, 4 runs (8 atoms): from 9 s (196 k-points, light settings) to 15 s (196 k-points, spin-polarised, light settings) on 4 vCPUs (AMD EPYC), summing to 52 s.", "r²SCAN relaxation (8 atoms, 196 k-points, 7 steps): 25 s on 4 vCPUs (AMD EPYC).", "r²SCAN single point with band energies (8 atoms, 256 k-points, bands at 123 k-points): 9 s on 16 vCPUs (AMD EPYC).", "Together these used 8.3 vCPU-minutes."]}}